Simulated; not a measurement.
{"formula": "Sc2Zr2O7", "space_group": "C2/m", "property": "phonon spectrum", "method": {"name": "harmonic phonons by finite displacements in r²SCAN", "program": "Our DFT code for the forces and phonopy 4.13 for the interpolation, with our own scripts for the force constants and sums", "known_error": "In our tests of r²SCAN, 11 of 136 crystals with a measured structure had an imaginary mode, and in 7 crystals whose lowest mode was at 20i to 73i cm⁻¹, VASP's lay within 9 cm⁻¹ of it."}, "notes": ["The force constants are from frozen waves at 6 distinct wavevectors, on a superlattice that is at least 10 Å across.", "The LO–TO splitting is from Born charges and ε∞ found by perturbation theory in our DFT code with r²SCAN.", "The optical frequencies at Γ are without the shift of the longitudinal modes.", "The zone's boundary is listed only where a wave doubles the cell.", "The dispersion's lines are in the reciprocal axes of the conventional cell, and run from Γ up to the wave that doubles the primitive cell. A point with * is interpolated, which is least sure for the lowest branches, and can make a real mode imaginary. At ζ = 0 the longitudinal modes have their shift for that direction.", "A negative frequency is an imaginary one.", "Wavevectors q are in the reciprocal axes of the conventional cell. After ≡ comes the shortest equivalent one.", "The remaining notes are on the crystal's structure and ground state.", "The gap in r²SCAN is typically 20 to 30% too narrow, by our tests."], "caution": "Some of these results are doubtful; see the notes after them.", "structure": {"cell": {"a": 6.707, "b": 8.922, "c": 5.479, "beta": 100.57}, "sites": [["Sc", "4g", 0, 0.3113, 0], ["Zr", "4i", 0.2578, 0, 0.3969], ["O", "2c", 0, 0, 0.5], ["O", "4i", 0.4442, 0, 0.7438], ["O", "8j", 0.2284, 0.1846, 0.1953]], "relaxed_in": "r²SCAN", "starting_structure": "a calculated one from the Alexandria database"}, "values": {"has_imaginary_modes": true, "most_imaginary_frequency_cm-1": -51, "most_imaginary_at": "q = (0, 0, 1/2)", "highest_frequency_cm-1": 986, "optical_frequencies_at_gamma_cm-1": [33, 33, 56, 162, 164, 192, 199, 212, 218, 270, 280, 281, 287, 298, 318, 329, 369, 378, 381, 398, 419, 446, 465, 488, 583, 631, 637, 675, 781, 895], "highest_longitudinal_frequency_at_gamma_cm-1": 986, "frequencies_at_zone_boundary_cm-1": {"q = (0, 0, 1/2)": [-51, 14, 75, 78, 97, 128, 155, 164, 215, 220, 227, 229, 232, 260, 288, 294, 310, 323, 336, 349, 368, 397, 419, 430, 436, 441, 538, 604, 645, 669, 759, 793, 903], "q = (1, 0, 1/2) ≡ (0, 1, 1/2)": [-31, 38, 100, 109, 115, 124, 142, 160, 191, 200, 206, 210, 264, 266, 285, 287, 336, 347, 348, 355, 381, 404, 412, 429, 456, 495, 518, 545, 580, 686, 755, 773, 903], "q = (1/2, 1/2, 1/2)": [-29, 38, 103, 104, 123, 137, 166, 170, 183, 199, 236, 241, 254, 268, 270, 297, 308, 316, 344, 347, 394, 402, 423, 424, 441, 479, 514, 551, 610, 719, 725, 762, 937], "q = (1/2, 1/2, 0)": [-27, 44, 50, 102, 110, 138, 146, 169, 182, 189, 244, 258, 268, 274, 286, 290, 309, 310, 336, 367, 378, 384, 399, 401, 435, 479, 566, 576, 649, 653, 742, 762, 960], "q = (1, 0, 0) ≡ (0, 1, 0)": [-15, 83, 95, 101, 108, 124, 125, 190, 195, 216, 231, 232, 245, 257, 282, 313, 318, 327, 328, 354, 366, 398, 400, 422, 444, 458, 531, 579, 619, 683, 770, 787, 907]}, "dispersion_cm-1": {"(ζ, 0, 0)": {"ζ = 0": [0, 0, 0, 33, 33, 57, 162, 166, 192, 199, 212, 220, 270, 281, 287, 298, 318, 329, 343, 370, 378, 381, 419, 445, 446, 465, 583, 605, 637, 645, 675, 781, 980], "ζ = 1/2*": [17, 20, 74, 93, 110, 131, 149, 163, 171, 197, 242, 248, 265, 270, 282, 310, 313, 334, 346, 348, 349, 393, 401, 428, 448, 469, 551, 600, 617, 661, 731, 771, 965], "ζ = 1": [-15, 83, 95, 101, 108, 124, 125, 190, 195, 216, 231, 232, 245, 257, 282, 313, 318, 327, 328, 354, 366, 398, 400, 422, 444, 458, 531, 579, 619, 683, 770, 787, 907]}, "(0, ζ, 0)": {"ζ = 0": [0, 0, 0, 33, 53, 56, 162, 164, 192, 203, 212, 218, 270, 280, 281, 287, 298, 329, 350, 369, 378, 381, 398, 419, 446, 488, 534, 583, 631, 675, 781, 801, 895], "ζ = 1/6*": [-18, 16, 29, 40, 62, 65, 157, 167, 190, 210, 213, 220, 260, 272, 279, 284, 314, 330, 348, 369, 379, 379, 393, 422, 446, 490, 528, 588, 628, 676, 780, 800, 896], "ζ = 1/2*": [18, 37, 53, 69, 105, 115, 145, 175, 192, 215, 219, 234, 241, 267, 273, 275, 334, 343, 353, 353, 365, 383, 388, 426, 443, 498, 504, 607, 609, 680, 775, 795, 902], "ζ = 1": [-15, 83, 95, 101, 108, 124, 125, 190, 195, 216, 231, 232, 245, 257, 282, 313, 318, 327, 328, 354, 366, 398, 400, 422, 444, 458, 531, 579, 619, 683, 770, 787, 907]}, "(0, 0, ζ)": {"ζ = 0": [0, 0, 0, 33, 33, 92, 162, 164, 192, 199, 212, 221, 270, 281, 287, 290, 298, 318, 329, 378, 381, 389, 408, 419, 446, 465, 573, 583, 637, 675, 775, 781, 900], "ζ = 1/4*": [-35, -13, 54, 65, 73, 114, 158, 159, 198, 209, 219, 227, 259, 259, 292, 294, 305, 324, 331, 366, 371, 400, 406, 422, 443, 457, 551, 598, 640, 672, 765, 790, 901], "ζ = 1/2": [-51, 14, 75, 78, 97, 128, 155, 164, 215, 220, 227, 229, 232, 260, 288, 294, 310, 323, 336, 349, 368, 397, 419, 430, 436, 441, 538, 604, 645, 669, 759, 793, 903]}}, "density_of_states": {"bin_width_cm-1": 50, "percent_of_modes": [4, 6, 8, 8, 10, 10, 10, 9, 8, 4, 3, 4, 3, 2, 2, 4, 0, 0, 2, 1], "percent_imaginary": 1.8}, "mean_frequency_cm-1": null, "zero_point_energy_meV_per_atom": null, "vibrational_entropy_J_per_K_mol_atoms": null, "isochoric_heat_capacity_J_per_K_mol_atoms": null}, "ground_state": {"method": "r²SCAN", "program": "our DFT code", "energy_above_hull_meV_per_atom": 178, "magnetic_order": "none"}, "notes_on_the_results": {"notes": ["There are imaginary modes at 5 of the 6 wavevectors that were calculated. The lowest calculated mode is 51i cm⁻¹ at q = (0, 0, 1/2). It has 93% of its kinetic energy on O. O moves furthest. So the crystal would distort at 0 K, unless zero-point motion prevents it. Heat can make such a structure stable, which harmonic phonons can't show.", "The sums over the modes don't count as values, since they need every mode to be real. With every imaginary mode, which is 1.8% of all, taken as a real one of the same size, the sums over the zone give a mean frequency of 347 cm⁻¹, a zero-point energy of 64.6 meV per atom, and at 298 K an entropy of 22.2 and a heat capacity of 19.3 J/(K·mol of atoms). The lowest gap in the spectrum runs from 801 to 895 cm⁻¹."]}, "run_times": {"this_property": ["Our DFT code, r²SCAN single point, 90 runs: from 11 s (11 atoms, 64 k-points) to 33 s (22 atoms, 32 k-points) on 4 vCPUs (AMD EPYC), summing to 36 min.", "Our DFT code, r²SCAN DFPT permittivity and Born charges with their ground state (11 atoms, 64 k-points, further k-points of its own for the field's response): 9 s on 16 vCPUs (AMD EPYC).", "phonopy, phonon spectrum and thermal properties from given force constants (11 atoms): 11 s on 4 vCPUs (Intel Xeon).", "phonopy, phonon density of states from given force constants (11 atoms): 4 s on 4 vCPUs (Intel Xeon).", "phonopy, phonon dispersion from given force constants (11 atoms): 1 s on 4 vCPUs (Intel Xeon).", "Together these used 2.5 vCPU-hours."]}}